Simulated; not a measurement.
{"material": "amorphous Hf₆₁Al₃₉ oxide", "family": "amorphous high-κ oxides", "design": {"base": "Hf", "second": "Al", "second_percent": 39, "third": null, "third_percent": 0, "fourth": null, "fourth_percent": 0, "nitrogen": 0}, "nominal_atomic_percent": {"Al": 13.9, "Hf": 21.75, "O": 64.35}, "method": "One cell of this glass, which learned potentials quenched from the melt and DFT then relaxed. One cell's values scatter about the glass's. Springs kept the hot anions from pairing. So fast a quench leaves more disorder than a real glass has, and the composition may really crystallise or unmix. VASP then calculated the cells in r²SCAN+rVV10 at one k-point, without spin. A cell counts as relaxed if no force is over 0.15 eV/Å. A learned potential proposes how the ions follow a strain or a field, and directions in which it slides are pinned. That can leave one cell's modulus a fifth too high. The moduli are Voigt's averages, an upper bound. Neighbours are counted within 1.32 times the cation's usual distance to its three nearest anions, and their means are over the cations. The mean bond length averages each kind of bond's median. The formation energy is from the elements' crystals and molecules, whose runs had their own cutoff and k-meshes, with no correction. The electrons' responses are plain r²SCAN's. The spectrum is of independent electrons on a finer mesh, with the empty bands raised by HSE06's shift. Tauc's line is fitted where α is 30,000 to 200,000 per cm, and no gap is given where it ends well below the cells' lowest transitions. The index is at 633 nm, from ε∞ in a finite field, with that spectrum's dispersion.", "check_against_measurements": {"summary": "Against measurements on dense films and bulk glasses of oxides and oxynitrides, this method's mean error, and its root-mean-square error in a change, were: density 1% low and 5% (45 cases); Young's modulus 18% low and 21% (29 cases); index 1% high and 3% (34 cases); dielectric constant κ 3% low and 37% (76 cases); Tauc gap 13% low and 23% (31 cases, and 1 with no value). Over amorphous materials of all sorts, they were 1% high and 2% for 50 bond lengths, and 1% high and 13% for 53 coordination numbers. No formation energy or thermal conductivity was compared.", "properties": {"density": {"bar": "met", "least_change_taken_as_resolved": "12%"}, "Young's modulus": {"bar": "missed, with an error in a change of 21% (23% among films), against a bar of 11% and 64% for predicting no change", "least_change_taken_as_resolved": "26%"}, "refractive index": {"bar": "missed, with an error in a change of 4.1% among films, against a bar of 3.5% and 19% for predicting no change", "least_change_taken_as_resolved": "7%"}, "dielectric constant κ": {"bar": "missed, with an error in a change of 37% (45% among films), against a bar of 15% and 90% for predicting no change", "least_change_taken_as_resolved": "57%"}, "Tauc gap": {"bar": "missed, with an error in a change of 23%, against a bar of 9% and 39% for predicting no change", "least_change_taken_as_resolved": "26%"}, "mean bond length": {"bar": "missed, with an error in a change of 2.7% among films, against a bar of 2% and 22% for predicting no change", "least_change_taken_as_resolved": "4%"}, "mean coordination number": {"bar": "missed, with an error in a change of 13% (15% among films), against a bar of 10% and 69% for predicting no change", "least_change_taken_as_resolved": "17%"}}}, "atoms_in_the_cell": {"Al": 14, "Hf": 22, "O": 65}, "density_g_per_cm3": 7.547, "youngs_modulus_gpa": 137.497, "mean_coordination": 5.5, "mean_bond_length_angstrom": 2.003, "formation_energy_ev_per_atom": -3.539, "bulk_modulus_gpa": 130.941, "shear_modulus_gpa": 51.886, "failures": [], "structure_from_the_learned_potential": {"cubic_cell_side_angstrom": 10.57, "positions_angstrom": {"Al": [[7.949, 10.463, 0.69], [9.013, 8.499, 8.64], [4.065, 4.899, 2.511], [8.044, 4.846, 10.276], [0.494, 8.901, 5.4], [3.475, 0.443, 9.751], [6.564, 2.81, 2.019], [0.426, 4.58, 10.5], [9.355, 2.667, 1.566], [9.983, 5.741, 7.875], [0.729, 10.144, 7.835], [3.795, 5.917, 10.315], [2.634, 2.954, 4.037], [6.257, 6.911, 0.993]], "Hf": [[2.051, 0.224, 3.441], [8.537, 1.01, 7.549], [6.573, 6.153, 7.439], [8.829, 3.258, 4.962], [3.161, 2.805, 0.634], [3.433, 8.11, 6.19], [6.358, 10.222, 5.552], [3.605, 1.214, 6.703], [0.809, 2.692, 7.844], [2.188, 7.757, 2.5], [1.123, 5.648, 4.692], [5.25, 10.265, 1.826], [5.726, 3.108, 8.3], [9.383, 0.118, 3.675], [9.463, 7.497, 1.759], [2.928, 4.9, 7.672], [5.757, 8.957, 8.854], [6.024, 7.367, 3.803], [1.352, 7.62, 10.014], [8.804, 6.97, 5.041], [5.777, 3.92, 5.208], [0.269, 0.097, 0.263]], "O": [[5.979, 8.351, 1.999], [4.286, 1.612, 8.644], [6.484, 5.895, 5.235], [7.425, 3.658, 6.353], [0.131, 7.123, 5.785], [9.088, 9.448, 10.137], [2.964, 7.335, 0.705], [5.598, 10.492, 3.772], [5.487, 5.936, 2.333], [7.064, 8.389, 5.291], [7.948, 6.441, 0.583], [7.421, 7.732, 8.543], [9.246, 2.173, 3.27], [6.855, 4.802, 8.966], [2.642, 3.101, 6.893], [2.536, 2.176, 2.45], [1.905, 8.804, 4.266], [9.486, 8.852, 4.543], [8.084, 0.78, 5.384], [3.248, 9.67, 2.253], [8.069, 6.952, 3.147], [0.457, 0.172, 4.868], [5.3, 6.88, 10.117], [0.218, 3.488, 1.204], [0.291, 6.888, 3.106], [1.661, 9.011, 6.787], [9.531, 5.061, 4.63], [0.429, 0.389, 2.31], [1.811, 0.913, 7.547], [7.349, 2.057, 8.71], [0.679, 8.66, 1.194], [6.959, 3.294, 3.721], [4.983, 4.726, 7.045], [10.31, 7.282, 8.666], [7.888, 3.623, 1.037], [9.573, 4.667, 9.343], [4.949, 3.388, 1.658], [1.185, 3.712, 4.511], [1.974, 1.17, 10.411], [5.016, 7.534, 7.375], [2.61, 6.382, 9.002], [10.256, 1.111, 8.746], [0.728, 4.779, 7.215], [3.057, 4.821, 1.02], [4.341, 1.056, 0.597], [1.615, 3.73, 9.454], [6.838, 10.226, 7.617], [0.243, 6.258, 0.484], [2.682, 5.98, 3.293], [3.873, 9.456, 9.179], [4.205, 4.232, 9.398], [9.178, 1.204, 0.608], [2.981, 1.402, 4.796], [8.542, 6.145, 6.935], [8.687, 9.489, 2.09], [4.418, 9.979, 6.324], [9.782, 2.435, 6.591], [9.612, 9.64, 7.371], [6.421, 9.797, 10.564], [6.856, 1.069, 1.734], [1.146, 9.494, 9.389], [4.064, 3.975, 4.081], [4.282, 7.869, 4.445], [5.36, 2.179, 6.325], [2.699, 6.18, 6.087]]}}, "structure_relaxed_by_dft": {"cubic_cell_side_angstrom": 10.555, "positions_angstrom": {"Al": [[7.924, 10.457, 0.681], [8.997, 8.481, 8.628], [4.048, 4.89, 2.506], [8.042, 4.835, 10.252], [0.48, 8.893, 5.404], [3.463, 0.446, 9.73], [6.553, 2.815, 2.013], [0.444, 4.581, 10.487], [9.347, 2.669, 1.566], [9.978, 5.744, 7.849], [0.729, 10.136, 7.831], [3.792, 5.91, 10.303], [2.625, 2.944, 4.044], [6.256, 6.893, 0.986]], "Hf": [[2.042, 0.229, 3.444], [8.532, 1.004, 7.546], [6.559, 6.143, 7.418], [8.816, 3.242, 4.965], [3.147, 2.798, 0.628], [3.415, 8.102, 6.156], [6.358, 10.223, 5.56], [3.608, 1.21, 6.701], [0.815, 2.69, 7.829], [2.193, 7.74, 2.514], [1.108, 5.624, 4.707], [5.235, 10.244, 1.817], [5.74, 3.102, 8.28], [9.366, 0.121, 3.655], [9.457, 7.483, 1.759], [2.94, 4.895, 7.659], [5.734, 8.928, 8.839], [6.018, 7.377, 3.788], [1.362, 7.619, 10.004], [8.788, 6.963, 5.028], [5.765, 3.919, 5.19], [0.259, 0.101, 0.266]], "O": [[5.972, 8.337, 1.976], [4.29, 1.617, 8.637], [6.471, 5.888, 5.215], [7.405, 3.657, 6.362], [0.129, 7.114, 5.79], [9.064, 9.451, 10.108], [2.974, 7.322, 0.717], [5.613, 10.446, 3.765], [5.473, 5.928, 2.325], [7.048, 8.379, 5.294], [7.945, 6.426, 0.572], [7.405, 7.72, 8.523], [9.237, 2.176, 3.265], [6.851, 4.794, 8.953], [2.649, 3.094, 6.882], [2.521, 2.175, 2.455], [1.898, 8.791, 4.277], [9.471, 8.841, 4.525], [8.083, 0.793, 5.377], [3.242, 9.656, 2.265], [8.051, 6.949, 3.136], [0.454, 0.177, 4.865], [5.298, 6.883, 10.091], [0.231, 3.475, 1.195], [0.283, 6.879, 3.118], [1.656, 8.999, 6.787], [9.513, 5.05, 4.638], [0.423, 0.385, 2.308], [1.826, 0.909, 7.559], [7.352, 2.047, 8.718], [0.68, 8.646, 1.197], [6.953, 3.293, 3.714], [4.981, 4.713, 7.026], [10.3, 7.273, 8.667], [7.881, 3.623, 1.035], [9.577, 4.668, 9.324], [4.937, 3.385, 1.649], [1.169, 3.682, 4.529], [1.964, 1.175, 10.395], [4.995, 7.517, 7.353], [2.6, 6.37, 8.996], [10.25, 1.108, 8.732], [0.736, 4.778, 7.184], [3.038, 4.812, 1.015], [4.322, 1.046, 0.599], [1.622, 3.732, 9.432], [6.833, 10.211, 7.615], [0.258, 6.25, 0.498], [2.661, 5.945, 3.291], [3.846, 9.436, 9.163], [4.207, 4.237, 9.38], [9.155, 1.212, 0.606], [2.987, 1.393, 4.795], [8.53, 6.136, 6.925], [8.666, 9.479, 2.079], [4.416, 9.957, 6.309], [9.765, 2.438, 6.595], [9.602, 9.621, 7.356], [6.401, 9.791, 10.539], [6.837, 1.073, 1.731], [1.136, 9.487, 9.383], [4.056, 3.958, 4.073], [4.25, 7.846, 4.397], [5.363, 2.168, 6.309], [2.702, 6.172, 6.07]]}}, "run_times": ["melt and quench on the learned potential PET-MAD-S 1.6 (with VASP's single points, to correct its pressure), 6 runs (101 atoms): 4,702 to 8,519 s each on 4 vCPUs (AMD EPYC).", "r²SCAN+rVV10 relaxation in VASP, 6 runs (101 atoms): 289 to 581 s each on 16 vCPUs (AMD EPYC).", "r²SCAN response to a field in VASP, 4 runs (101 atoms): 656 to 2,003 s each on 16 vCPUs (AMD EPYC, Intel Xeon).", "r²SCAN+rVV10 force constants in VASP, 4 runs (101 atoms): 492 to 885 s each on 16 vCPUs (AMD EPYC).", "r²SCAN+rVV10 elastic constants in VASP, 6 runs (101 atoms): 798 to 1,071 s each on 16 vCPUs (AMD EPYC, Intel Xeon).", "HSE06 levels in VASP, 4 runs (101 atoms): 129 to 172 s each on 16 vCPUs (AMD EPYC, Intel Xeon).", "r²SCAN optical spectrum in VASP, 4 runs (101 atoms): 443 to 712 s each on 16 vCPUs (AMD EPYC, Intel Xeon)."]}